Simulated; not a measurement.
{"formula": "BiTiGeO6", "space_group": "P-31c", "property": "Bader charges", "method": {"name": "r²SCAN, with Bader's analysis of the density", "program": "our DFT code", "known_error": "In our tests on over 100 crystals, our DFT code's and VASP's mean charges of an element differed by 0.01 e in the median, and by about 0.3 e at most, in perchlorates, where our DFT code's match a calculation with all the electrons."}, "notes": ["A Bader charge is not an oxidation state: in a salt it's usually smaller, and in an alloy it also counts how the atoms share the space.", "Our own script averages the atoms' charges, and gives any maximum of the density on a bond between two like atoms of a non-metal or metalloid to those atoms.", "Electrons between the atoms, as in an electride, count as an atom's unless the density has a maximum there.", "The values leave out spin–orbit coupling."], "structure": {"cell": {"a": 5.072, "c": 9.393}, "sites": [["Bi", "2b", 0, 0, 0], ["Ti", "2c", "1/3", "2/3", 0.25], ["Ge", "2d", "2/3", "1/3", 0.25], ["O", "12i", 0.0097, 0.3707, 0.6397]], "relaxed_in": "r²SCAN", "starting_structure": "a calculated one from the Alexandria database"}, "values": {"mean_charges_e": {"Bi": 2.3, "Ti": 2.35, "Ge": 2.56, "O": -1.2}, "mean_basin_volumes_Å3": {"Bi": 15.6, "Ti": 6.8, "Ge": 6.0, "O": 12.7}}, "ground_state": {"method": "r²SCAN", "program": "our DFT code", "energy_above_hull_meV_per_atom": 85, "magnetic_order": "none"}, "run_times": {"this_property": ["Our DFT code, r²SCAN single point with Bader charges (18 atoms, 600 k-points): 10 s on 16 vCPUs (AMD EPYC)."]}}